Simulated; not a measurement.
{"formula": "K2TiF6", "space_group": "P6_3mc", "property": "refractive index and optical absorption", "method": {"name": "r²SCAN by independent particles, moved to HSE06's gap, without excitons, local fields, phonons or spin–orbit coupling", "program": "dft", "known_error": "In our tests on 54 crystals with direct gaps over 1.2 eV, it missed the refractive index measured below the gap by 3% on average, while Abbe numbers were about a quarter too high, and absorption near the edge was often only half the measured."}, "notes": ["The onsets share the error of HSE06's gap. We have no test on such crystals, and in our tests on other compounds of early transition metals HSE06 was usually wider than the measured gap, mostly an edge of absorption, by 0.4 to 1.0 eV.", "The remaining notes are on the crystal's structure and ground state.", "The gap of a halide in r²SCAN is typically 25 to 35% too narrow, by our tests."], "structure": {"cell": {"a": 5.784, "c": 9.248}, "sites": [["K", "2a", 0, 0, 0], ["K", "2b", "1/3", "2/3", 0.2263], ["Ti", "2b", "1/3", "2/3", 0.8389], ["F", "6c", 0.1758, 0.8242, 0.731], ["F", "6c", 0.4837, 0.5163, 0.9595]], "relaxed_in": "r²SCAN", "starting_structure": "a calculated one from the Materials Cloud three-dimensional crystals database, as copied in the data set Massive Atomic Diversity"}, "values": {"refractive_index_at_long_wavelengths": 1.51, "electronic_permittivity": 2.27, "refractive_index_at_589_nm": 1.52, "refractive_index_at_589_nm_by_polarisation": {"across c": 1.52, "along c": 1.51}, "birefringence_at_long_wavelengths": 0.011, "birefringence_at_589_nm": 0.011, "abbe_number": 59, "onset_of_direct_absorption_at_1_per_μm_eV": 7.23, "onset_above_band_gap_eV": 0.02, "onset_of_direct_absorption_at_10_per_μm_eV": 7.51, "direct_absorption_at_589_nm_per_μm": 0, "efficiency_of_an_ideal_solar_cell_0.5_μm_thick_by_direct_absorption_percent": 0.0}, "measured": ["Measured on K2TiF6 (P-3m1): refractive index 1.475 (at 589 nm).", "Measured on K2TiF6 (P-3m1): refractive index 1.475 (at 589 nm, in the basal plane, optical microscopy).", "Measured on K2TiF6 (P-3m1): refractive index 1.456 (powder, at 589 nm, along c, grain immersion in white light)."], "ground_state": {"method": "r²SCAN", "program": "dft", "energy_above_hull_meV_per_atom": 11, "magnetic_order": "none"}, "notes_on_the_results": {"notes": ["Every transition is moved up by 1.67 eV, which makes the least direct gap 7.21 eV, as in HSE06. That is also its band gap.", "The transition across r²SCAN's least direct gap, at Γ, is weak: its Kane energy 2|p|²/m is 0.04 eV, as a mean over polarisations (0.02 across c and 0.07 along c). Several states lie at each end, and the Kane energy is summed over those at one end. The first transition at that point whose mean Kane energy is 1 eV or more lies 0.42 eV higher.", "Up to 14 eV, the mean ε₂, smoothed, has peaks of 4.3 at 8.0 eV, 1.5 at 8.8 eV, 4.7 at 10.5 eV and 3.5 at 11.5 eV.", "The remaining notes are on the crystal's structure and ground state.", "The crystal lies 11 meV per atom above another structure of this formula, a measured one (COD 2310962) in space group P-3m1."]}, "run_times": {"this_property": ["HSE06 single point with band energies (18 atoms, 32 k-points, bands at 3 k-points): 76 s on 16 vCPUs (AMD EPYC).", "r²SCAN single point with independent-particle optics, 2 runs (18 atoms, 75 k-points): 22 s (1 k-point for the optics, 49 empty bands) and 6.9 min (71 empty bands) on 4 vCPUs (AMD EPYC).", "Together these used 49 vCPU-minutes."]}}